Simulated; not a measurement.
{"formula": "LaCuAl5", "space_group": "P4/mmm", "property": "optical response and colour of a metal", "method": {"name": "r²SCAN", "program": "dft", "known_error": "In our tests on 21 metals, its reflectance near 633 nm missed the measured one by 4 percentage points in the median, but by 19 to 28 in copper, TiN and AuAl₂, and in an earlier test by 38 in VN."}, "notes": ["The spectrum is that of independent particles, without local fields or spin–orbit coupling. The free electrons' damping isn't calculated, but taken as 0.1 eV. The transitions between bands are smeared by 0.1 eV, and their lifetimes, which would smooth peaks and dips, are left out.", "A reflectance is a flat surface's at normal incidence, and the colour is that of its mirror reflection in daylight. They and ε are means over polarisations. The film is free-standing and has that mean ε, and the sunlight is AM1.5G. The sphere is far smaller than the wavelength, and a value for a range is a mean over photon energy. The dip is the lowest clear local minimum from 390 to 750 nm, and its place is only rough.", "r²SCAN misplaces the f levels of La, so the transitions from or to them are unreliable.", "The lowest plasmon is taken as the first energy at which ε₁ rises through zero with an ε₂ under 2, or under 5 if that zero is sharp. The strongest peak of energy loss can lie far higher. Over 8 eV ε₁ often grazes zero, so the plasmon can be many eV wide, and another zero could have counted. Its energy hasn't been tested against measurement."], "values": {"unscreened_plasma_energy_of_free_electrons_eV": 5.32, "least_unscreened_plasma_energy_over_polarisations_eV": 4.34, "polarisation_of_plasmon_and_onset": "across c", "lowest_plasmon_eV": 14.44, "interband_onset_eV": null, "reflectance_percent": {"450 nm": 63, "550 nm": 65, "633 nm": 59, "650 nm": 58}, "permittivity_at_633_nm": {"ε1": 2.5, "ε2": 30}, "dip_in_reflectance": {"wavelength_nm": 690, "reflectance_percent": 57}, "interband_ε2": {"0.5 eV": 59, "0.75 eV": 44, "1 eV": 36, "1.25 eV": 29, "1.5 eV": 26, "2 eV": 31, "3 eV": 16, "5 eV": 6.3}, "colour_CIELAB": {"L*": 84, "a*": -3, "b*": 0, "C*": 3}, "sunlight_absorbed_by_an_opaque_piece_percent": 35, "daylight_through_a_10_nm_film_percent": 14, "width_of_hyperbolic_range_eV": 0.0, "absorption_of_a_small_sphere_in_water_um2_per_um3": {"400 to 700 nm": 11, "700 to 1350 nm": 4.7}, "mean_interband_ε2_from_800_to_2500_nm": 37}, "structure": {"cell": {"a": 4.368, "c": 7.023}, "sites": [["La", "1a", 0, 0, 0], ["Cu", "1b", 0, 0, 0.5], ["Al", "1c", 0.5, 0.5, 0], ["Al", "4i", 0, 0.5, 0.3088]], "relaxed_in": "r²SCAN", "starting_structure": "a guess, made by putting other elements into a known structure and scaling its cell"}, "ground_state": {"method": "r²SCAN", "program": "dft", "energy_above_hull_meV_per_atom": 159, "magnetic_order": "none"}, "notes_on_the_results": {"notes": ["The free electrons' plasma energy is 5.32 eV (5.7 across c and 4.3 along c). The plasmon is given for light polarised across c, where the crystal conducts best. With the transitions between bands, the lowest plasmon lies at 14.44 eV, where that polarisation's ε₁ rises through zero and ε₂, with the free electrons' part, is 0.28.", "Up to 8 eV, the mean ε₂ of the transitions between bands has a local peak of 31 at 2.1 eV. For light polarised across c, the ε₂ of the transitions between bands is already over 1 at 0.3 eV, the lowest energy that is looked at, so no onset is given. A clear window, in which it stays under 1 just above the plasmon, is looked for only where the plasmon lies under 5 eV.", "At 633 nm, by axis, ε is −1.8 + 26i across c and 11 + 39i along c.", "The absorption of a small sphere of it in water has no strong, clear peak between 0.5 and 5 eV, but rises to 85 μm² per μm³ by 5 eV. The sphere's plasmon needs ε₁ near −3.5 and a small ε₂.", "From 1.27 eV to 2.17 eV, ε₁ is negative for one polarisation and positive for another. But to count as hyperbolic it has to be larger in size than ε₂ in both, and no such range is 0.05 eV wide. Within that stretch it comes nearest at 1.61 eV, where ε is −8.0 + 24i across c and 8.0 + 25i along c."]}, "run_times": {"this_property": ["r²SCAN single point with independent-particle optics (7 atoms, 432 k-points, 76 bands, k·p interpolation between the k-points): 27 s on 4 vCPUs (AMD EPYC)."]}}